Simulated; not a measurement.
{"formula": "CoIr2", "space_group": "I4/mmm", "property": "Mössbauer parameters", "of": {"nucleus": "193Ir"}, "method": {"name": "r²SCAN", "program": "dft", "known_error": "These runs use the DFT code's usual PAW data, as the ground state did."}, "notes": ["The hyperfine field rests on the calculated magnetic order, leaves out its orbital and dipolar parts, which can be as large, and isn't given as a value. It has hardly been tested at this nucleus, and may be several times off.", "Spin–orbit coupling is left out, which can move the gradients at and beside Ir. In our tests it moved some heavy elements' by next to nothing, and Bi's in Bi₂Se₃ by over half.", "The gradients are those of the magnetic state, whose order, uneven filling of the orbitals or slight distortion can give a site a gradient or an asymmetry that the structure's symmetry forbids.", "The line was fitted to shifts from −2.26 to +0.26 mm/s, so one outside that range may be further off.", "The remaining notes are on the crystal's structure and ground state.", "r²SCAN puts the magnetic metals Cr, Fe and Co too low in energy beside many of their compounds, so one that has been made can seem unstable, most of all where that element is among its competing phases.", "r²SCAN can give a metal moments that are too large, or that the real one lacks, and can choose the wrong order."], "structure": {"cell": {"a": 2.692, "c": 10.93}, "sites": [["Co", "2a", 0, 0, 0], ["Ir", "4e", 0, 0, 0.3377]], "relaxed_in": "r²SCAN", "starting_structure": "a calculated one from the Alexandria database"}, "values": {"sites": {"Ir": {"isomer_shift_mm_per_s": 0.36, "quadrupole_splitting_mm_per_s": 0.78, "Vzz_1e21_V_per_m2": 5.04, "asymmetry": 0, "Vzz_axis": "along c", "contact_hyperfine_field_T": null}}}, "ground_state": {"method": "r²SCAN", "program": "dft", "energy_above_hull_meV_per_atom": 49, "magnetic_order": "antiferromagnetic"}, "notes_on_the_results": {"notes": ["The parameters are for atoms at rest. Velocities are for the γ ray of 73 keV. The splitting has the sign of eQVzz, for the ground level's tabulated quadrupole moment Q of +751 mb (Stone, IAEA, INDC(NDS)-0833, 2021).", "At Ir the calculation gives a contact hyperfine field of size 34.4 T.", "By Löwdin's projections in the DFT code, Ir's d orbitals hold 7.93 electrons, and dxy + dx²−y² − (dxz + dyz)/2 − dz² is −0.05, with z along the axis of Vzz. These counts move charge from anions to cations, so they compare only between sites with like neighbours, and to about 0.03 electron. A positive imbalance makes Vzz more positive, but uneven p orbitals, which aren't counted, often outweigh it.", "The isomer shift is against Ir metal, from the density at the nucleus by a straight line that is fitted to the measured shifts of 7 sites. So few sites make the known error itself unsure, and five of them are complex ions, which we calculated in salts of our own choice."]}, "run_times": {"this_property": ["r²SCAN single point with electric field gradients (6 atoms, 4,840 k-points, spin-polarised): 83 s on 4 vCPUs (Intel Xeon).", "r²SCAN single point with electric field gradients on a coarser k-mesh as a check (6 atoms, 2,312 k-points, spin-polarised): 24 s on 4 vCPUs (Intel Xeon).", "r²SCAN single point (6 atoms, 1,176 k-points, spin-polarised): 38 s on 4 vCPUs (AMD EPYC).", "Together these used 9.7 vCPU-minutes."]}}